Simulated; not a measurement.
{"material": "amorphous CaZrO₃ on GaN", "family": "amorphous insulators on GaN and silicon carbide", "design": {"channel": "GaN", "host": "Ca", "guest": "Zr", "share": 0.5, "nitrogen": 0}, "what": "one periodic stack of amorphous CaZrO₃ and GaN(0001), with two interfaces", "formula": "Ca22Ga120Zr22H18N120O75", "method": "Quenched from the melt with the learned potential PET-MAD, and partly relaxed in r²SCAN with the channel's inner planes held. The barriers use this stack's line-up, HSE06 edges for the channel, and dielectric-dependent PBE0 edges for the vibrating glass. The channel is two mirrored halves, whose backs are capped with hydrogen and face each other across a gap.", "check_against_measurements": {"summary": "Barriers for holes were compared with 18 photoemission values from three groups, mostly of simple oxides on GaN. A change of insulator within one group's values was 0.63 eV off, against 1.03 eV for predicting no change, but among the metal oxides alone it was hardly better than predicting no change. Barriers for electrons failed the same check (1.6 eV off, no better than no change), and oxynitrides, the interface's own dipole and the other properties are unchecked.", "properties": {"barrier for holes": {"bar": "missed, with an error in a change of 0.63 eV, where 0.5 was allowed and predicting no change gives 1.03", "least_change_taken_as_resolved": "0.65 eV"}}, "failed": {"barrier for electrons": "an error in a change of 1.63 eV, against a bar of 0.50 and 1.60 for predicting no change"}}, "known_limit": "Against 12 measured cases on GaN and SiC, ten of this method's conduction edges were within about 0.8 eV, as often high as low. MgO's was about 3 eV too low, and that of an oxide of Al and Ti 1.5 eV too high. So a change in the barrier for electrons between insulators was no better than predicting none.", "caveats": ["By our own rule, a cell is partly crystallised if its cations' strongest Bragg peak is over half a perfect crystal's. Glassy ones have 0.15 to 0.4 of it, and some lie between.", "The hybrid's gaps of these glasses can miss those of real films by about 2 eV either way. Silica's is 9.9 eV against a measured 8.9 (Afanas'ev and Stesmans, 2000), and MgO's barriers on GaN are 2.3 eV for holes and 0.1 for electrons, against a measured 1.2 and 2.8 (Supardan and colleagues, 2019)."], "against_photoemission": "This very pair wasn't compared. In the check's ZrO₂ on GaN, the insulator's conduction edge over the channel's valence edge is 0.32 eV below one group's measured value, and the barrier for holes is 0.75 eV above one group's measured value. This design may miss by another amount.", "quench_ps": 13.8, "partly_crystallised": false, "strongest_bragg_peak_of_the_cations": 0.226, "barriers_ev": {"electrons": 1.76, "holes": 0.938}, "r2scan_gap_at_one_k_point_ev": 2.302, "largest_force_left_ev_angstrom": 0.368, "structure_from_learned_potential": {"lattice_angstrom": [[9.567, 5.524, 0.0], [-9.567, 5.524, 0.0], [0.0, 0.0, 47.659]], "sites_fractional": [["Ga", 0.998, 0.4954, 0.5911], ["Ga", 0.1607, 0.8296, 0.5868], ["Ga", 0.0004, 0.0047, 0.5902], ["Ga", 0.1732, 0.3415, 0.5893], ["Ga", 0.3341, 0.6754, 0.5908], ["Ga", 0.3328, 0.1616, 0.5889], ["Ga", 0.5006, 0.4979, 0.5903], ["Ga", 0.6679, 0.8229, 0.5889], ["Ga", 0.5046, 0.0004, 0.579], ["Ga", 0.6658, 0.3364, 0.5888], ["Ga", 0.8348, 0.664, 0.587], ["Ga", 0.8351, 0.1648, 0.5912], ["N", 0.1631, 0.6627, 0.5757], ["N", 0.3326, 0.9946, 0.5742], ["N", 0.1701, 0.1698, 0.576], ["N", 0.3411, 0.5105, 0.5759], ["N", 0.5054, 0.8329, 0.5747], ["N", 0.4966, 0.3306, 0.5754], ["N", 0.6662, 0.6587, 0.5744], ["N", 0.8297, 0.997, 0.576], ["N", 0.6707, 0.1704, 0.5754], ["N", 0.8347, 0.4967, 0.5749], ["N", 0.998, 0.8368, 0.5748], ["N", 0.9992, 0.3312, 0.5762], ["Ga", 0.1659, 0.6648, 0.5347], ["Ga", 0.3311, 0.9997, 0.5328], ["Ga", 0.1667, 0.1673, 0.5349], ["Ga", 0.3349, 0.5014, 0.535], ["Ga", 0.5004, 0.8299, 0.5333], ["Ga", 0.4995, 0.3337, 0.5346], ["Ga", 0.6661, 0.6648, 0.534], ["Ga", 0.833, 0.9998, 0.535], ["Ga", 0.6707, 0.1703, 0.5335], ["Ga", 0.8344, 0.4998, 0.5343], ["Ga", 0.999, 0.8343, 0.5341], ["Ga", 0.0001, 0.3335, 0.5351], ["N", 0.0, 0.5, 0.5208], ["N", 0.1667, 0.8333, 0.5208], ["N", 0.0, 0.0, 0.5208], ["N", 0.1667, 0.3333, 0.5208], ["N", 0.3333, 0.6667, 0.5208], ["N", 0.3333, 0.1667, 0.5208], ["N", 0.5, 0.5, 0.5208], ["N", 0.6667, 0.8333, 0.5208], ["N", 0.5, 0.0, 0.5208], ["N", 0.6667, 0.3333, 0.5208], ["N", 0.8333, 0.6667, 0.5208], ["N", 0.8333, 0.1667, 0.5208], ["Ga", 0.0, 0.5, 0.4797], ["Ga", 0.1667, 0.8333, 0.4797], ["Ga", 0.0, 0.0, 0.4797], ["Ga", 0.1667, 0.3333, 0.4797], ["Ga", 0.3333, 0.6667, 0.4797], ["Ga", 0.3333, 0.1667, 0.4797], ["Ga", 0.5, 0.5, 0.4797], ["Ga", 0.6667, 0.8333, 0.4797], ["Ga", 0.5, 0.0, 0.4797], ["Ga", 0.6667, 0.3333, 0.4797], ["Ga", 0.8333, 0.6667, 0.4797], ["Ga", 0.8333, 0.1667, 0.4797], ["N", 0.1667, 0.6667, 0.4663], ["N", 0.3333, 1.0, 0.4663], ["N", 0.1667, 0.1667, 0.4663], ["N", 0.3333, 0.5, 0.4663], ["N", 0.5, 0.8333, 0.4663], ["N", 0.5, 0.3333, 0.4663], ["N", 0.6667, 0.6667, 0.4663], ["N", 0.8333, 1.0, 0.4663], ["N", 0.6667, 0.1667, 0.4663], ["N", 0.8333, 0.5, 0.4663], ["N", 0.0, 0.8333, 0.4663], ["N", 1.0, 0.3333, 0.4663], ["Ga", 0.1667, 0.6667, 0.4252], ["Ga", 0.3333, 1.0, 0.4252], ["Ga", 0.1667, 0.1667, 0.4252], ["Ga", 0.3333, 0.5, 0.4252], ["Ga", 0.5, 0.8333, 0.4252], ["Ga", 0.5, 0.3333, 0.4252], ["Ga", 0.6667, 0.6667, 0.4252], ["Ga", 0.8333, 1.0, 0.4252], ["Ga", 0.6667, 0.1667, 0.4252], ["Ga", 0.8333, 0.5, 0.4252], ["Ga", 0.0, 0.8333, 0.4252], ["Ga", 1.0, 0.3333, 0.4252], ["N", 0.0, 0.5, 0.4118], ["N", 0.1667, 0.8333, 0.4118], ["N", 0.0, 0.0, 0.4118], ["N", 0.1667, 0.3333, 0.4118], ["N", 0.3333, 0.6667, 0.4118], ["N", 0.3333, 0.1667, 0.4118], ["N", 0.5, 0.5, 0.4118], ["N", 0.6667, 0.8333, 0.4118], ["N", 0.5, 0.0, 0.4118], ["N", 0.6667, 0.3333, 0.4118], ["N", 0.8333, 0.6667, 0.4118], ["N", 0.8333, 0.1667, 0.4118], ["Ga", 0.0, 0.5, 0.3707], ["Ga", 0.1667, 0.8333, 0.3707], ["Ga", 0.0, 0.0, 0.3707], ["Ga", 0.1667, 0.3333, 0.3707], ["Ga", 0.3333, 0.6667, 0.3707], ["Ga", 0.3333, 0.1667, 0.3707], ["Ga", 0.5, 0.5, 0.3707], ["Ga", 0.6667, 0.8333, 0.3707], ["Ga", 0.5, 0.0, 0.3707], ["Ga", 0.6667, 0.3333, 0.3707], ["Ga", 0.8333, 0.6667, 0.3707], ["Ga", 0.8333, 0.1667, 0.3707], ["N", 0.1667, 0.6667, 0.3573], ["N", 0.3333, 1.0, 0.3573], ["N", 0.1667, 0.1667, 0.3573], ["N", 0.3333, 0.5, 0.3573], ["N", 0.5, 0.8333, 0.3573], ["N", 0.5, 0.3333, 0.3573], ["N", 0.6667, 0.6667, 0.3573], ["N", 0.8333, 1.0, 0.3573], ["N", 0.6667, 0.1667, 0.3573], ["N", 0.8333, 0.5, 0.3573], ["N", 0.0, 0.8333, 0.3573], ["N", 1.0, 0.3333, 0.3573], ["H", 0.3333, 1.0, 0.3359], ["H", 0.1667, 0.1667, 0.3359], ["H", 0.3333, 0.5, 0.3359], ["H", 0.5, 0.8333, 0.3359], ["H", 0.6667, 0.6667, 0.3359], ["H", 0.6667, 0.1667, 0.3359], ["H", 0.8333, 0.5, 0.3359], ["H", 0.0, 0.8333, 0.3359], ["H", 1.0, 0.3333, 0.3359], ["Ga", 0.001, 0.4994, 0.9992], ["Ga", 0.1734, 0.837, 0.9965], ["Ga", 0.0068, 0.0005, 0.997], ["Ga", 0.1726, 0.3323, 0.0018], ["Ga", 0.3358, 0.6675, 0.0002], ["Ga", 0.3372, 0.1663, 0.9994], ["Ga", 0.5043, 0.5027, 0.0015], ["Ga", 0.6682, 0.8326, 0.0007], ["Ga", 0.5042, 0.0007, 0.0097], ["Ga", 0.6707, 0.3396, 0.999], ["Ga", 0.8407, 0.6707, 0.0], ["Ga", 0.8374, 0.1696, 0.9986], ["N", 0.1682, 0.6685, 0.0123], ["N", 0.3362, 0.0006, 0.0137], ["N", 0.1707, 0.1639, 0.0136], ["N", 0.338, 0.5032, 0.0144], ["N", 0.5017, 0.8326, 0.0151], ["N", 0.5024, 0.333, 0.0134], ["N", 0.672, 0.6687, 0.0139], ["N", 0.8374, 0.0023, 0.012], ["N", 0.671, 0.1713, 0.0133], ["N", 0.8369, 0.5013, 0.0137], ["N", 0.0079, 0.8364, 0.0127], ["N", 0.0035, 0.3335, 0.013], ["Ga", 0.1663, 0.6672, 0.0535], ["Ga", 0.3304, 0.9996, 0.0552], ["Ga", 0.1665, 0.1654, 0.0543], ["Ga", 0.3339, 0.5004, 0.0549], ["Ga", 0.5, 0.8305, 0.056], ["Ga", 0.5002, 0.333, 0.0543], ["Ga", 0.6679, 0.6668, 0.0546], ["Ga", 0.835, 0.0008, 0.0534], ["Ga", 0.6702, 0.1703, 0.0553], ["Ga", 0.8343, 0.5007, 0.0543], ["Ga", 0.0013, 0.8342, 0.0536], ["Ga", 0.0006, 0.3338, 0.0541], ["N", 0.0, 0.5, 0.0679], ["N", 0.1667, 0.8333, 0.0679], ["N", 0.0, 0.0, 0.0679], ["N", 0.1667, 0.3333, 0.0679], ["N", 0.3333, 0.6667, 0.0679], ["N", 0.3333, 0.1667, 0.0679], ["N", 0.5, 0.5, 0.0679], ["N", 0.6667, 0.8333, 0.0679], ["N", 0.5, 0.0, 0.0679], ["N", 0.6667, 0.3333, 0.0679], ["N", 0.8333, 0.6667, 0.0679], ["N", 0.8333, 0.1667, 0.0679], ["Ga", 0.0, 0.5, 0.109], ["Ga", 0.1667, 0.8333, 0.109], ["Ga", 0.0, 0.0, 0.109], ["Ga", 0.1667, 0.3333, 0.109], ["Ga", 0.3333, 0.6667, 0.109], ["Ga", 0.3333, 0.1667, 0.109], ["Ga", 0.5, 0.5, 0.109], ["Ga", 0.6667, 0.8333, 0.109], ["Ga", 0.5, 0.0, 0.109], ["Ga", 0.6667, 0.3333, 0.109], ["Ga", 0.8333, 0.6667, 0.109], ["Ga", 0.8333, 0.1667, 0.109], ["N", 0.1667, 0.6667, 0.1224], ["N", 0.3333, 1.0, 0.1224], ["N", 0.1667, 0.1667, 0.1224], ["N", 0.3333, 0.5, 0.1224], ["N", 0.5, 0.8333, 0.1224], ["N", 0.5, 0.3333, 0.1224], ["N", 0.6667, 0.6667, 0.1224], ["N", 0.8333, 1.0, 0.1224], ["N", 0.6667, 0.1667, 0.1224], ["N", 0.8333, 0.5, 0.1224], ["N", 0.0, 0.8333, 0.1224], ["N", 1.0, 0.3333, 0.1224], ["Ga", 0.1667, 0.6667, 0.1635], ["Ga", 0.3333, 1.0, 0.1635], ["Ga", 0.1667, 0.1667, 0.1635], ["Ga", 0.3333, 0.5, 0.1635], ["Ga", 0.5, 0.8333, 0.1635], ["Ga", 0.5, 0.3333, 0.1635], ["Ga", 0.6667, 0.6667, 0.1635], ["Ga", 0.8333, 1.0, 0.1635], ["Ga", 0.6667, 0.1667, 0.1635], ["Ga", 0.8333, 0.5, 0.1635], ["Ga", 0.0, 0.8333, 0.1635], ["Ga", 1.0, 0.3333, 0.1635], ["N", 0.0, 0.5, 0.1769], ["N", 0.1667, 0.8333, 0.1769], ["N", 0.0, 0.0, 0.1769], ["N", 0.1667, 0.3333, 0.1769], ["N", 0.3333, 0.6667, 0.1769], ["N", 0.3333, 0.1667, 0.1769], ["N", 0.5, 0.5, 0.1769], ["N", 0.6667, 0.8333, 0.1769], ["N", 0.5, 0.0, 0.1769], ["N", 0.6667, 0.3333, 0.1769], ["N", 0.8333, 0.6667, 0.1769], ["N", 0.8333, 0.1667, 0.1769], ["Ga", 0.0, 0.5, 0.218], ["Ga", 0.1667, 0.8333, 0.218], ["Ga", 0.0, 0.0, 0.218], ["Ga", 0.1667, 0.3333, 0.218], ["Ga", 0.3333, 0.6667, 0.218], ["Ga", 0.3333, 0.1667, 0.218], ["Ga", 0.5, 0.5, 0.218], ["Ga", 0.6667, 0.8333, 0.218], ["Ga", 0.5, 0.0, 0.218], ["Ga", 0.6667, 0.3333, 0.218], ["Ga", 0.8333, 0.6667, 0.218], ["Ga", 0.8333, 0.1667, 0.218], ["N", 0.1667, 0.6667, 0.2314], ["N", 0.3333, 1.0, 0.2314], ["N", 0.1667, 0.1667, 0.2314], ["N", 0.3333, 0.5, 0.2314], ["N", 0.5, 0.8333, 0.2314], ["N", 0.5, 0.3333, 0.2314], ["N", 0.6667, 0.6667, 0.2314], ["N", 0.8333, 1.0, 0.2314], ["N", 0.6667, 0.1667, 0.2314], ["N", 0.8333, 0.5, 0.2314], ["N", 0.0, 0.8333, 0.2314], ["N", 1.0, 0.3333, 0.2314], ["H", 0.3333, 1.0, 0.2528], ["H", 0.1667, 0.1667, 0.2528], ["H", 0.3333, 0.5, 0.2528], ["H", 0.5, 0.8333, 0.2528], ["H", 0.6667, 0.6667, 0.2528], ["H", 0.6667, 0.1667, 0.2528], ["H", 0.8333, 0.5, 0.2528], ["H", 0.0, 0.8333, 0.2528], ["H", 1.0, 0.3333, 0.2528], ["O", 0.234, 0.4114, 0.8601], ["O", 0.0622, 0.6976, 0.8895], ["O", 0.7681, 0.6418, 0.7276], ["Zr", 0.7536, 0.19, 0.8373], ["Ca", 0.8512, 0.6084, 0.8676], ["Zr", 0.5334, 0.208, 0.8802], ["O", 0.8227, 0.8285, 0.7945], ["O", 0.2143, 0.6656, 0.7336], ["Ca", 0.9378, 0.1517, 0.7253], ["O", 0.2978, 0.9424, 0.7354], ["O", 0.2079, 0.2278, 0.9082], ["O", 0.5613, 0.0655, 0.8567], ["Ca", 0.374, 0.9367, 0.6442], ["Ca", 0.4022, 0.611, 0.8248], ["O", 0.6707, 0.6902, 0.9155], ["O", 0.677, 0.4507, 0.773], ["O", 0.1476, 0.8366, 0.6253], ["Zr", 0.1153, 0.6191, 0.8098], ["Zr", 0.0409, 0.2158, 0.8833], ["O", 0.3537, 0.1638, 0.9602], ["O", 0.9537, 0.2754, 0.8493], ["O", 0.5474, 0.8746, 0.9098], ["O", 0.2084, 0.3377, 0.9642], ["O", 0.0847, 0.1287, 0.8501], ["Ca", 0.0615, 0.2399, 0.6553], ["O", 0.5459, 0.9812, 0.7554], ["O", 0.9848, 0.3663, 0.7451], ["Ca", 0.8252, 0.9911, 0.9404], ["Ca", 0.302, 0.4843, 0.7642], ["Ca", 0.5193, 0.1089, 0.7198], ["O", 0.3471, 0.1265, 0.6264], ["O", 0.5105, 0.489, 0.6303], ["O", 0.9864, 0.5592, 0.841], ["Zr", 0.6881, 0.5383, 0.9361], ["O", 0.8212, 0.502, 0.9137], ["O", 0.8183, 0.1774, 0.9601], ["Ca", 0.868, 0.6964, 0.7694], ["Zr", 0.4862, 0.2818, 0.6533], ["Ca", 0.3571, 0.5602, 0.6495], ["O", 0.8747, 0.8158, 0.8546], ["O", 0.687, 0.3562, 0.9605], ["O", 0.0114, 0.0012, 0.9591], ["Zr", 0.0756, 0.4652, 0.7088], ["Zr", 0.6931, 0.6383, 0.6534], ["Ca", 0.0324, 0.6775, 0.9361], ["O", 0.5988, 0.4559, 0.6812], ["O", 0.379, 0.5036, 0.917], ["O", 0.4358, 0.7102, 0.7811], ["O", 0.8455, 0.6664, 0.9616], ["O", 0.9088, 0.7504, 0.6737], ["O", 0.9822, 0.5022, 0.6304], ["O", 0.6572, 0.1966, 0.9119], ["O", 0.6661, 0.7774, 0.6263], ["Zr", 0.4979, 0.709, 0.9327], ["Zr", 0.0163, 0.6789, 0.65], ["O", 0.1679, 0.2449, 0.737], ["O", 0.6395, 0.8275, 0.9632], ["Ca", 0.3801, 0.8642, 0.8778], ["O", 0.3494, 0.6733, 0.9621], ["O", 0.0782, 0.1157, 0.7959], ["O", 0.7967, 0.9356, 0.7379], ["O", 0.9989, 0.033, 0.6278], ["Zr", 0.1362, 0.7883, 0.7147], ["Zr", 0.822, 0.3712, 0.7661], ["O", 0.5322, 0.1446, 0.6713], ["Ca", 0.6761, 0.9002, 0.7773], ["Zr", 0.919, 0.9571, 0.8256], ["Zr", 0.8415, 0.8369, 0.7091], ["Ca", 0.795, 0.3073, 0.656], ["O", 0.5165, 0.497, 0.9626], ["O", 0.2047, 0.8626, 0.9586], ["O", 0.518, 0.3686, 0.9097], ["O", 0.2057, 0.8623, 0.6773], ["O", 0.2293, 0.8145, 0.7924], ["Zr", 0.6168, 0.4459, 0.7306], ["Zr", 0.1595, 0.288, 0.8203], ["Zr", 0.3582, 0.8248, 0.762], ["O", 0.7537, 0.2291, 0.7965], ["O", 0.4248, 0.2436, 0.7267], ["O", 0.9426, 0.2925, 0.6881], ["Ca", 0.1677, 0.0061, 0.9283], ["O", 0.2646, 0.6837, 0.8445], ["O", 0.355, 0.7352, 0.6275], ["O", 0.6768, 0.7663, 0.6812], ["O", 0.4256, 0.2825, 0.8567], ["O", 0.0064, 0.376, 0.9049], ["O", 0.2378, 0.458, 0.6914], ["O", 0.1579, 0.4629, 0.8024], ["O", 0.8827, 0.0445, 0.8961], ["Ca", 0.1905, 0.0683, 0.7572], ["O", 0.3695, 0.0403, 0.9011], ["O", 0.6967, 0.3389, 0.8506], ["O", 0.3556, 0.3902, 0.8048], ["O", 0.6503, 0.3337, 0.627], ["O", 0.5454, 0.5964, 0.8567], ["Ca", 0.1783, 0.4875, 0.9382], ["O", 0.715, 0.3243, 0.7294], ["Zr", 0.4115, 0.4319, 0.8784], ["Ca", 0.1309, 0.007, 0.658], ["Ca", 0.554, 0.378, 0.817], ["Zr", 0.3499, 0.3259, 0.9403], ["O", 0.8247, 0.1612, 0.6297], ["Ca", 0.4764, 0.0277, 0.9384], ["Zr", 0.824, 0.3302, 0.9336], ["O", 0.7598, 0.9955, 0.8306], ["O", 0.2885, 0.2374, 0.6713], ["O", 0.9951, 0.4864, 0.9603], ["O", 0.9605, 0.0273, 0.6877], ["O", 0.0229, 0.5934, 0.6902], ["O", 0.8418, 0.6493, 0.6258], ["Ca", 0.7055, 0.8369, 0.8767], ["Ca", 0.7938, 0.9666, 0.6511], ["O", 0.4584, 0.4949, 0.7324], ["Zr", 0.3168, 0.3311, 0.7092], ["Zr", 0.1178, 0.5633, 0.8758], ["O", 0.1949, 0.3905, 0.6258], ["O", 0.2679, 0.6568, 0.9042], ["O", 0.0243, 0.8616, 0.7341], ["O", 0.9628, 0.5634, 0.7795]]}, "structure_after_r2scan": {"lattice_angstrom": [[9.567, 5.524, 0.0], [-9.567, 5.524, 0.0], [0.0, 0.0, 47.659]], "sites_fractional": [["Ga", 0.9941, 0.4938, 0.5914], ["Ga", 0.1559, 0.8274, 0.5875], ["Ga", 0.9961, 0.0042, 0.5903], ["Ga", 0.1693, 0.341, 0.5893], ["Ga", 0.331, 0.6748, 0.5907], ["Ga", 0.3279, 0.1598, 0.5889], ["Ga", 0.4958, 0.4962, 0.59], ["Ga", 0.6647, 0.8213, 0.5884], ["Ga", 0.5006, 0.9984, 0.5799], ["Ga", 0.6606, 0.3345, 0.5893], ["Ga", 0.8303, 0.662, 0.5872], ["Ga", 0.8298, 0.1633, 0.591], ["N", 0.1595, 0.6616, 0.5759], ["N", 0.3284, 0.9925, 0.5746], ["N", 0.1661, 0.169, 0.576], ["N", 0.3372, 0.5095, 0.5758], ["N", 0.5024, 0.8318, 0.5746], ["N", 0.4923, 0.3287, 0.5754], ["N", 0.6627, 0.6566, 0.5741], ["N", 0.8263, 0.9964, 0.5758], ["N", 0.6659, 0.1691, 0.5755], ["N", 0.8307, 0.4948, 0.5751], ["N", 0.994, 0.8356, 0.5751], ["N", 0.995, 0.3299, 0.5762], ["Ga", 0.1653, 0.6647, 0.5349], ["Ga", 0.3307, 0.9993, 0.5332], ["Ga", 0.1662, 0.1673, 0.535], ["Ga", 0.3345, 0.5015, 0.535], ["Ga", 0.5003, 0.8302, 0.5334], ["Ga", 0.4991, 0.3336, 0.5347], ["Ga", 0.6658, 0.6646, 0.534], ["Ga", 0.8327, 0.9999, 0.535], ["Ga", 0.6699, 0.1699, 0.5338], ["Ga", 0.8339, 0.4994, 0.5346], ["Ga", 0.9985, 0.8342, 0.5344], ["Ga", 0.9995, 0.3334, 0.5353], ["N", 0.0, 0.5, 0.5208], ["N", 0.1667, 0.8333, 0.5208], ["N", 0.0, 0.0, 0.5208], ["N", 0.1667, 0.3333, 0.5208], ["N", 0.3333, 0.6667, 0.5208], ["N", 0.3333, 0.1667, 0.5208], ["N", 0.5, 0.5, 0.5208], ["N", 0.6667, 0.8333, 0.5208], ["N", 0.5, 0.0, 0.5208], ["N", 0.6667, 0.3333, 0.5208], ["N", 0.8333, 0.6667, 0.5208], ["N", 0.8333, 0.1667, 0.5208], ["Ga", 0.0, 0.5, 0.4797], ["Ga", 0.1667, 0.8333, 0.4797], ["Ga", 0.0, 0.0, 0.4797], ["Ga", 0.1667, 0.3333, 0.4797], ["Ga", 0.3333, 0.6667, 0.4797], ["Ga", 0.3333, 0.1667, 0.4797], ["Ga", 0.5, 0.5, 0.4797], ["Ga", 0.6667, 0.8333, 0.4797], ["Ga", 0.5, 0.0, 0.4797], ["Ga", 0.6667, 0.3333, 0.4797], ["Ga", 0.8333, 0.6667, 0.4797], ["Ga", 0.8333, 0.1667, 0.4797], ["N", 0.1667, 0.6667, 0.4663], ["N", 0.3333, 1.0, 0.4663], ["N", 0.1667, 0.1667, 0.4663], ["N", 0.3333, 0.5, 0.4663], ["N", 0.5, 0.8333, 0.4663], ["N", 0.5, 0.3333, 0.4663], ["N", 0.6667, 0.6667, 0.4663], ["N", 0.8333, 1.0, 0.4663], ["N", 0.6667, 0.1667, 0.4663], ["N", 0.8333, 0.5, 0.4663], ["N", 0.0, 0.8333, 0.4663], ["N", 1.0, 0.3333, 0.4663], ["Ga", 0.1667, 0.6667, 0.4252], ["Ga", 0.3333, 1.0, 0.4252], ["Ga", 0.1667, 0.1667, 0.4252], ["Ga", 0.3333, 0.5, 0.4252], ["Ga", 0.5, 0.8333, 0.4252], ["Ga", 0.5, 0.3333, 0.4252], ["Ga", 0.6667, 0.6667, 0.4252], ["Ga", 0.8333, 1.0, 0.4252], ["Ga", 0.6667, 0.1667, 0.4252], ["Ga", 0.8333, 0.5, 0.4252], ["Ga", 0.0, 0.8333, 0.4252], ["Ga", 1.0, 0.3333, 0.4252], ["N", 0.0, 0.5, 0.4118], ["N", 0.1667, 0.8333, 0.4118], ["N", 0.0, 0.0, 0.4118], ["N", 0.1667, 0.3333, 0.4118], ["N", 0.3333, 0.6667, 0.4118], ["N", 0.3333, 0.1667, 0.4118], ["N", 0.5, 0.5, 0.4118], ["N", 0.6667, 0.8333, 0.4118], ["N", 0.5, 0.0, 0.4118], ["N", 0.6667, 0.3333, 0.4118], ["N", 0.8333, 0.6667, 0.4118], ["N", 0.8333, 0.1667, 0.4118], ["Ga", 0.0, 0.5, 0.3707], ["Ga", 0.1667, 0.8333, 0.3707], ["Ga", 0.0, 0.0, 0.3707], ["Ga", 0.1667, 0.3333, 0.3707], ["Ga", 0.3333, 0.6667, 0.3707], ["Ga", 0.3333, 0.1667, 0.3707], ["Ga", 0.5, 0.5, 0.3707], ["Ga", 0.6667, 0.8333, 0.3707], ["Ga", 0.5, 0.0, 0.3707], ["Ga", 0.6667, 0.3333, 0.3707], ["Ga", 0.8333, 0.6667, 0.3707], ["Ga", 0.8333, 0.1667, 0.3707], ["N", 0.1667, 0.6667, 0.3573], ["N", 0.3333, 1.0, 0.3573], ["N", 0.1667, 0.1667, 0.3573], ["N", 0.3333, 0.5, 0.3573], ["N", 0.5, 0.8333, 0.3573], ["N", 0.5, 0.3333, 0.3573], ["N", 0.6667, 0.6667, 0.3573], ["N", 0.8333, 1.0, 0.3573], ["N", 0.6667, 0.1667, 0.3573], ["N", 0.8333, 0.5, 0.3573], ["N", 0.0, 0.8333, 0.3573], ["N", 1.0, 0.3333, 0.3573], ["H", 0.3333, 1.0, 0.3359], ["H", 0.1667, 0.1667, 0.3359], ["H", 0.3333, 0.5, 0.3359], ["H", 0.5, 0.8333, 0.3359], ["H", 0.6667, 0.6667, 0.3359], ["H", 0.6667, 0.1667, 0.3359], ["H", 0.8333, 0.5, 0.3359], ["H", 0.0, 0.8333, 0.3359], ["H", 1.0, 0.3333, 0.3359], ["Ga", 0.0001, 0.4977, 0.9988], ["Ga", 0.174, 0.8362, 0.9969], ["Ga", 0.0086, 0.9991, 0.9977], ["Ga", 0.171, 0.3325, 0.0015], ["Ga", 0.3362, 0.6662, 0.999], ["Ga", 0.336, 0.1668, 0.9992], ["Ga", 0.5036, 0.5018, 0.0006], ["Ga", 0.6694, 0.8326, 0.0003], ["Ga", 0.5044, 0.0019, 0.0095], ["Ga", 0.6711, 0.3384, 0.9994], ["Ga", 0.8388, 0.6682, 0.9996], ["Ga", 0.8389, 0.1688, 0.9995], ["N", 0.1694, 0.6671, 0.012], ["N", 0.3363, 0.0017, 0.0137], ["N", 0.1705, 0.165, 0.0138], ["N", 0.3383, 0.5027, 0.014], ["N", 0.5024, 0.8331, 0.0142], ["N", 0.5026, 0.3334, 0.0132], ["N", 0.6708, 0.6674, 0.0135], ["N", 0.8383, 0.0006, 0.0123], ["N", 0.6721, 0.171, 0.0136], ["N", 0.8371, 0.5008, 0.0138], ["N", 0.0071, 0.8333, 0.0127], ["N", 0.0036, 0.3337, 0.0135], ["Ga", 0.1665, 0.6667, 0.0532], ["Ga", 0.3303, 0.9999, 0.0551], ["Ga", 0.1665, 0.1659, 0.0542], ["Ga", 0.3341, 0.5004, 0.0545], ["Ga", 0.4999, 0.8303, 0.0555], ["Ga", 0.5001, 0.3333, 0.0541], ["Ga", 0.6677, 0.6664, 0.0543], ["Ga", 0.835, 0.0003, 0.0536], ["Ga", 0.6702, 0.1703, 0.0553], ["Ga", 0.8345, 0.5009, 0.0542], ["Ga", 0.0009, 0.8334, 0.0535], ["Ga", 0.0009, 0.3342, 0.0542], ["N", 0.0, 0.5, 0.0679], ["N", 0.1667, 0.8333, 0.0679], ["N", 0.0, 0.0, 0.0679], ["N", 0.1667, 0.3333, 0.0679], ["N", 0.3333, 0.6667, 0.0679], ["N", 0.3333, 0.1667, 0.0679], ["N", 0.5, 0.5, 0.0679], ["N", 0.6667, 0.8333, 0.0679], ["N", 0.5, 0.0, 0.0679], ["N", 0.6667, 0.3333, 0.0679], ["N", 0.8333, 0.6667, 0.0679], ["N", 0.8333, 0.1667, 0.0679], ["Ga", 0.0, 0.5, 0.109], ["Ga", 0.1667, 0.8333, 0.109], ["Ga", 0.0, 0.0, 0.109], ["Ga", 0.1667, 0.3333, 0.109], ["Ga", 0.3333, 0.6667, 0.109], ["Ga", 0.3333, 0.1667, 0.109], ["Ga", 0.5, 0.5, 0.109], ["Ga", 0.6667, 0.8333, 0.109], ["Ga", 0.5, 0.0, 0.109], ["Ga", 0.6667, 0.3333, 0.109], ["Ga", 0.8333, 0.6667, 0.109], ["Ga", 0.8333, 0.1667, 0.109], ["N", 0.1667, 0.6667, 0.1224], ["N", 0.3333, 1.0, 0.1224], ["N", 0.1667, 0.1667, 0.1224], ["N", 0.3333, 0.5, 0.1224], ["N", 0.5, 0.8333, 0.1224], ["N", 0.5, 0.3333, 0.1224], ["N", 0.6667, 0.6667, 0.1224], ["N", 0.8333, 1.0, 0.1224], ["N", 0.6667, 0.1667, 0.1224], ["N", 0.8333, 0.5, 0.1224], ["N", 0.0, 0.8333, 0.1224], ["N", 1.0, 0.3333, 0.1224], ["Ga", 0.1667, 0.6667, 0.1635], ["Ga", 0.3333, 1.0, 0.1635], ["Ga", 0.1667, 0.1667, 0.1635], ["Ga", 0.3333, 0.5, 0.1635], ["Ga", 0.5, 0.8333, 0.1635], ["Ga", 0.5, 0.3333, 0.1635], ["Ga", 0.6667, 0.6667, 0.1635], ["Ga", 0.8333, 1.0, 0.1635], ["Ga", 0.6667, 0.1667, 0.1635], ["Ga", 0.8333, 0.5, 0.1635], ["Ga", 0.0, 0.8333, 0.1635], ["Ga", 1.0, 0.3333, 0.1635], ["N", 0.0, 0.5, 0.1769], ["N", 0.1667, 0.8333, 0.1769], ["N", 0.0, 0.0, 0.1769], ["N", 0.1667, 0.3333, 0.1769], ["N", 0.3333, 0.6667, 0.1769], ["N", 0.3333, 0.1667, 0.1769], ["N", 0.5, 0.5, 0.1769], ["N", 0.6667, 0.8333, 0.1769], ["N", 0.5, 0.0, 0.1769], ["N", 0.6667, 0.3333, 0.1769], ["N", 0.8333, 0.6667, 0.1769], ["N", 0.8333, 0.1667, 0.1769], ["Ga", 0.0, 0.5, 0.218], ["Ga", 0.1667, 0.8333, 0.218], ["Ga", 0.0, 0.0, 0.218], ["Ga", 0.1667, 0.3333, 0.218], ["Ga", 0.3333, 0.6667, 0.218], ["Ga", 0.3333, 0.1667, 0.218], ["Ga", 0.5, 0.5, 0.218], ["Ga", 0.6667, 0.8333, 0.218], ["Ga", 0.5, 0.0, 0.218], ["Ga", 0.6667, 0.3333, 0.218], ["Ga", 0.8333, 0.6667, 0.218], ["Ga", 0.8333, 0.1667, 0.218], ["N", 0.1667, 0.6667, 0.2314], ["N", 0.3333, 1.0, 0.2314], ["N", 0.1667, 0.1667, 0.2314], ["N", 0.3333, 0.5, 0.2314], ["N", 0.5, 0.8333, 0.2314], ["N", 0.5, 0.3333, 0.2314], ["N", 0.6667, 0.6667, 0.2314], ["N", 0.8333, 1.0, 0.2314], ["N", 0.6667, 0.1667, 0.2314], ["N", 0.8333, 0.5, 0.2314], ["N", 0.0, 0.8333, 0.2314], ["N", 1.0, 0.3333, 0.2314], ["H", 0.3333, 1.0, 0.2528], ["H", 0.1667, 0.1667, 0.2528], ["H", 0.3333, 0.5, 0.2528], ["H", 0.5, 0.8333, 0.2528], ["H", 0.6667, 0.6667, 0.2528], ["H", 0.6667, 0.1667, 0.2528], ["H", 0.8333, 0.5, 0.2528], ["H", 0.0, 0.8333, 0.2528], ["H", 1.0, 0.3333, 0.2528], ["O", 0.2214, 0.3862, 0.8582], ["O", 0.0134, 0.7183, 0.8903], ["O", 0.7398, 0.6284, 0.7276], ["Zr", 0.7334, 0.1829, 0.8371], ["Ca", 0.7955, 0.6266, 0.8702], ["Zr", 0.5218, 0.1857, 0.8833], ["O", 0.7864, 0.8087, 0.7943], ["O", 0.1845, 0.6511, 0.7347], ["Ca", 0.9041, 0.139, 0.7249], ["O", 0.2617, 0.926, 0.7378], ["O", 0.1957, 0.2212, 0.9076], ["O", 0.5567, 0.04, 0.8609], ["Ca", 0.3553, 0.9294, 0.6458], ["Ca", 0.3608, 0.5823, 0.8273], ["O", 0.6691, 0.6646, 0.9131], ["O", 0.6458, 0.4392, 0.7729], ["O", 0.1344, 0.8278, 0.6259], ["Zr", 0.0727, 0.5993, 0.8122], ["Zr", 0.0298, 0.2195, 0.8821], ["O", 0.3414, 0.1656, 0.9604], ["O", 0.9372, 0.2746, 0.8477], ["O", 0.5116, 0.8306, 0.9082], ["O", 0.198, 0.3397, 0.9637], ["O", 0.0498, 0.1138, 0.8492], ["Ca", 0.0469, 0.2408, 0.6546], ["O", 0.5076, 0.9626, 0.7569], ["O", 0.9477, 0.3511, 0.7445], ["Ca", 0.8395, 0.9941, 0.9415], ["Ca", 0.2766, 0.4738, 0.7651], ["Ca", 0.4819, 0.0924, 0.7211], ["O", 0.3312, 0.1201, 0.6264], ["O", 0.4968, 0.4837, 0.6297], ["O", 0.9362, 0.5665, 0.8419], ["Zr", 0.6838, 0.5148, 0.936], ["O", 0.8166, 0.4826, 0.9125], ["O", 0.8253, 0.1723, 0.9612], ["Ca", 0.8373, 0.6808, 0.7697], ["Zr", 0.467, 0.2755, 0.6534], ["Ca", 0.3459, 0.559, 0.6502], ["O", 0.8289, 0.8253, 0.8561], ["O", 0.6854, 0.3518, 0.9611], ["O", 0.0175, 0.9945, 0.9599], ["Zr", 0.0518, 0.4536, 0.7094], ["Zr", 0.6771, 0.6312, 0.6532], ["Ca", 0.0281, 0.68, 0.9367], ["O", 0.574, 0.4475, 0.6812], ["O", 0.3671, 0.4998, 0.9146], ["O", 0.4025, 0.6949, 0.7835], ["O", 0.8349, 0.6557, 0.9614], ["O", 0.8857, 0.7391, 0.6742], ["O", 0.9728, 0.499, 0.6305], ["O", 0.6393, 0.1706, 0.9162], ["O", 0.6613, 0.7745, 0.6256], ["Zr", 0.5122, 0.6895, 0.9333], ["Zr", 0.9991, 0.6716, 0.6506], ["O", 0.1364, 0.2425, 0.7356], ["O", 0.6505, 0.8276, 0.9623], ["Ca", 0.342, 0.8384, 0.8771], ["O", 0.3585, 0.6733, 0.9609], ["O", 0.0456, 0.1011, 0.7941], ["O", 0.7602, 0.9214, 0.737], ["O", 0.9886, 0.0319, 0.6278], ["Zr", 0.1055, 0.7743, 0.7158], ["Zr", 0.788, 0.3573, 0.7658], ["O", 0.5079, 0.1361, 0.672], ["Ca", 0.6401, 0.8813, 0.7772], ["Zr", 0.8889, 0.9467, 0.8236], ["Zr", 0.8126, 0.8245, 0.7094], ["Ca", 0.7755, 0.2988, 0.6567], ["O", 0.5102, 0.4978, 0.9611], ["O", 0.2092, 0.8589, 0.9591], ["O", 0.5032, 0.3503, 0.9105], ["O", 0.182, 0.85, 0.6786], ["O", 0.1942, 0.7919, 0.7958], ["Zr", 0.586, 0.4337, 0.7311], ["Zr", 0.1261, 0.2726, 0.8191], ["Zr", 0.3217, 0.8067, 0.7644], ["O", 0.7214, 0.2207, 0.7967], ["O", 0.3875, 0.2291, 0.7275], ["O", 0.921, 0.2825, 0.6878], ["Ca", 0.1668, 0.9998, 0.9271], ["O", 0.2081, 0.6479, 0.8484], ["O", 0.3522, 0.7374, 0.6274], ["O", 0.6524, 0.756, 0.6802], ["O", 0.4003, 0.2425, 0.8586], ["O", 0.9895, 0.3695, 0.9044], ["O", 0.2148, 0.4524, 0.6903], ["O", 0.1277, 0.4508, 0.803], ["O", 0.864, 0.0619, 0.8978], ["Ca", 0.1609, 0.0638, 0.756], ["O", 0.3528, 0.0147, 0.9021], ["O", 0.6705, 0.3135, 0.8533], ["O", 0.3214, 0.3686, 0.8034], ["O", 0.6346, 0.327, 0.6273], ["O", 0.5241, 0.5373, 0.8507], ["Ca", 0.174, 0.494, 0.9363], ["O", 0.6769, 0.3065, 0.7293], ["Zr", 0.3909, 0.3979, 0.8775], ["Ca", 0.1113, 0.0009, 0.6594], ["Ca", 0.5259, 0.3715, 0.819], ["Zr", 0.3359, 0.3216, 0.94], ["O", 0.8128, 0.1583, 0.6295], ["Ca", 0.4449, 0.9631, 0.9376], ["Zr", 0.8166, 0.3121, 0.9339], ["O", 0.7363, 0.9933, 0.8276], ["O", 0.2678, 0.2319, 0.6707], ["O", 0.9897, 0.4814, 0.9603], ["O", 0.9359, 0.015, 0.688], ["O", 0.9975, 0.5801, 0.6906], ["O", 0.8286, 0.642, 0.6258], ["Ca", 0.6862, 0.8889, 0.8752], ["Ca", 0.7802, 0.9619, 0.6509], ["O", 0.4303, 0.4861, 0.7322], ["Zr", 0.2897, 0.3243, 0.7087], ["Zr", 0.0464, 0.5637, 0.8787], ["O", 0.1863, 0.3913, 0.6255], ["O", 0.1965, 0.6583, 0.9071], ["O", 0.9936, 0.8511, 0.7341], ["O", 0.9312, 0.547, 0.7798]]}, "definitions": "The barrier for holes is the channel's valence edge less the insulator's, and that for electrons is the insulator's conduction edge less the channel's. By our own rule, the glass's valence edge passes over one filled level for every 20 anions, which in oxides usually puts it 0.2 to 0.7 eV under the highest, and with nitrogen can put it further. Its conduction edge passes over up to as many empty levels that are spread over fewer than ten atoms.", "run_times": ["r²SCAN and HSE06 on the channel's crystal (4 atoms): 11 s on 16 vCPUs (Intel Xeon).", "melt, quench and vibrations of the glass with PET-MAD, 6 runs (105 atoms): 1,659 to 1,747 s each on 4 vCPUs (AMD EPYC).", "r²SCAN relaxation of the glass in the DFT code, 6 runs (105 atoms): 138 to 1,186 s each on 16 vCPUs (AMD EPYC, Intel Xeon).", "levels of the glass in the DFT code, once with HSE06 and twice with dielectric-dependent PBE0, 6 runs (105 atoms): 215 to 471 s each on 16 vCPUs (AMD EPYC, Intel Xeon).", "melt and quench of the insulator on the channel with PET-MAD, 10 runs (287 atoms): 703 to 1,582 s each on 16 vCPUs (AMD EPYC, Intel Xeon).", "r²SCAN relaxation of the stack in the DFT code, 10 runs (377 atoms): 319 to 1,016 s each on 16 vCPUs (AMD EPYC, Intel Xeon)."]}